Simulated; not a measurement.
{"formula": "V5P6O24Te", "space_group": "P1", "property": "magnetic ground state among collinear orders", "method": {"name": "r²SCAN+U (U = 1 eV on V)", "program": "dft", "known_error": "On oxides and halides with a U in our tests, it told rightly whether a magnet has a net moment or is an antiferromagnet in 158 of 184, missed measured ordered moments by 0.3 μB on average, and gave an order to 10 of 11 that really have none. Its competing phases and elements may have used any of our builds. Put on one zero, their energies agreed within 0.13 meV per atom in nine of ten, but about one magnetic run in fifty ended in another state."}, "notes": ["The moments are spins alone, and a site's is that within a sphere whose radius is about 0.4 of its atom's shortest bond.", "A label such as V2 counts that element's sites, in the structure's order.", "The values with spin–orbit coupling rest on a further run, with no atom moved and the spins started along c. All the others leave it out.", "The polarisation is averaged over about 0.1 eV.", "With a U, an order of the d orbitals can distort a crystal far more than it really does."], "caution": "Some of these results are doubtful; see the notes after them.", "values": {"magnetic_order": "ferrimagnetic", "kind_of_order_is_decided_in_this_method": false, "net_moment_μB_per_formula_unit": 3.0, "magnetisation_T": 0.08, "site_moments_μB": {"V2": 2.08, "V1": -1.52, "V5": 1.46, "V4": 1.93, "V3": -1.52}, "spin_polarisation_at_fermi_level_percent": 100, "whole_band_gap_of_the_insulating_spin_eV": 1.65, "with_spin_orbit": {"sizes_of_spin_moments_μB": {"V": {"from": 1.46, "to": 2.08}}, "net_spin_moment_μB_per_formula_unit": 3.0}, "without_it_on_the_same_k_points": {"sizes_of_spin_moments_μB": {"V": {"from": 1.46, "to": 2.08}}, "net_spin_moment_μB_per_formula_unit": 3.0}, "list_of_orders": [{"order": "the ground state's order (spins opposed in all of the V1–V2 pairs at 2.89 Å, all of the V3–V4 pairs at 3.00 Å, all of the V2–V3 pairs at 4.99 Å, all of the V1–V4 pairs at 5.01 Å and none of the V2–V5 pairs at 5.01 Å)", "energy_meV_per_magnetic_atom": -6.6}, {"order": "spins opposed in all of the V1–V2 pairs at 2.89 Å, all of the V3–V4 pairs at 3.00 Å, none of the V2–V3 pairs at 4.99 Å, none of the V1–V4 pairs at 5.01 Å and half of the V2–V5 pairs at 5.01 Å", "energy_meV_per_magnetic_atom": -6.3}, {"order": "spins opposed in all of the V1–V2 pairs at 2.89 Å, none of the V3–V4 pairs at 3.00 Å, none of the V2–V3 pairs at 4.99 Å, all of the V1–V4 pairs at 5.01 Å and none of the V2–V5 pairs at 5.01 Å", "energy_meV_per_magnetic_atom": -6.3}, {"order": "parallel spins", "energy_meV_per_magnetic_atom": 0}]}, "structure": {"cell": {"a": 8.371, "b": 8.372, "c": 8.42, "alpha": 62.2, "beta": 62.3, "gamma": 62.28}, "sites": [["V", "1a", 0, 0, 0], ["V", "1a", 0.1409, 0.1382, 0.1419], ["V", "1a", 0.4903, 0.4936, 0.495], ["V", "1a", 0.6397, 0.6376, 0.6413], ["V", "1a", 0.7898, 0.7836, 0.7853], ["P", "1a", 0.0752, 0.692, 0.3911], ["P", "1a", 0.1921, 0.5969, 0.8917], ["P", "1a", 0.3926, 0.0747, 0.697], ["P", "1a", 0.5996, 0.8851, 0.1928], ["P", "1a", 0.6928, 0.3892, 0.0748], ["P", "1a", 0.89, 0.1891, 0.5982], ["O", "1a", 0.0348, 0.6315, 0.8273], ["O", "1a", 0.0562, 0.202, 0.3984], ["O", "1a", 0.078, 0.556, 0.3166], ["O", "1a", 0.0777, 0.8886, 0.238], ["O", "1a", 0.1588, 0.7552, 0.9539], ["O", "1a", 0.2046, 0.3953, 0.0558], ["O", "1a", 0.2386, 0.0785, 0.8914], ["O", "1a", 0.2395, 0.6192, 0.4635], ["O", "1a", 0.3188, 0.0724, 0.563], ["O", "1a", 0.3894, 0.5711, 0.7364], ["O", "1a", 0.3968, 0.0504, 0.2083], ["O", "1a", 0.4618, 0.242, 0.621], ["O", "1a", 0.5524, 0.8803, 0.7219], ["O", "1a", 0.561, 0.3159, 0.0663], ["O", "1a", 0.5685, 0.7275, 0.3895], ["O", "1a", 0.611, 0.4561, 0.2423], ["O", "1a", 0.6353, 0.8262, 0.0332], ["O", "1a", 0.7223, 0.5488, 0.881], ["O", "1a", 0.7328, 0.3853, 0.5707], ["O", "1a", 0.7546, 0.9462, 0.1679], ["O", "1a", 0.8311, 0.0283, 0.6305], ["O", "1a", 0.8796, 0.7151, 0.5493], ["O", "1a", 0.8894, 0.2347, 0.0772], ["O", "1a", 0.9523, 0.1561, 0.7555], ["Te", "1a", 0.2986, 0.2881, 0.2927]], "relaxed_in": "r²SCAN+U (U = 1 eV on V)", "starting_structure": "a calculated one from the Materials Project"}, "ground_state": {"method": "r²SCAN+U", "program": "dft", "energy_above_hull_meV_per_atom": 84}, "notes_on_the_results": {"notes": ["By their coarse meshes of k-points, the list's energies can be several meV off.", "The crystal's relaxation began in space group R3 with 36 atoms in the primitive cell, and didn't keep that symmetry.", "The magnetic order is undecided, since the lowest states are too close to rank with confidence. One of them has opposed spins and no net moment, and the values are for another. Spins are opposed in all of the V1–V2 pairs at 2.83 Å and in all of the V3–V4 pairs at 2.96 Å.", "No state is clearly lower than this one, of those found from 44 collinear starts. The list's distances and energies, per V, are from rougher runs with fewer k-points, on the structure relaxed from parallel spins. With the two compared states relaxed and with the full k-points, this state lies 11.0 meV per V below parallel spins. The list leaves out further states, from −6.2 up.", "The electrons with a U may settle in several states, and this is the lowest that a search found in this cell. The orbitals with a U have less symmetry than the starting structure, and the atoms were free to follow. A run that starts from free atoms' orbitals, with high parallel spins, ends instead in another metallic state. That lies 17 meV per atom above the lowest state that a search of the orbitals finds, with both on a starting guess that a learned potential had relaxed and DFT hadn't.", "The ground state's Fermi level lies about 0.1 eV below a gap of about 1.1 eV, with 1 hole between them for every 36 atoms. It is a half-metal, with its gap in the minority spin.", "The crystal comes out as a metal with its U, which suits insulators: a U favours moments, and an order of charges or orbitals that would open a gap can be missed."]}}